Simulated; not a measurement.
{"step": "Rh(CH2CHCHCH2)(Cp)* → Rh(CH2CHCCH2)(Cp)* + H*", "covered_by": "NH*, 9 in the cell, or 5.7 a nm²", "abbreviations": {"Cp": "cyclopentadienyl, C5H5"}, "face": "Rh(111)", "about": "Part of a network of reactions for the thermal atomic layer deposition of Rh on itself. The slab was cut from the crystal at rev-vdW-DF2's lattice (a = 3.811 Å), and is 6.6 Å thick, with its lowest 50% of atoms held. In rev-vdW-DF2's tests of this slab with Cl, CO and an adatom, a finer k-mesh than the energies' moved an energy of adsorption by up to 0.01 eV (0.6%), a wider cell (where the site was the same) by 0.04 eV (2.1%), and more held layers by 0.06 eV (3.0%), where the percentages are of those energies' mean size. The clean slab has no moment in rev-vdW-DF2, but r²SCAN+rVV10 has a magnetic state that is 3 meV an atom lower, which isn't used.", "method": "Plane-wave PAW DFT in our DFT code. rev-vdW-DF2 made the structures and vibrations, from starts that learned potentials proposed, and r²SCAN+rVV10, optB88-vdW and RPBE are single points on those structures. optB88-vdW is close kin to rev-vdW-DF2, so their agreement shows little. RPBE has no dispersion, so it binds large fragments too weakly, to the slab and to each other. A star marks what is adsorbed. Energies are electronic, with no zero-point energy unless they say so. PET-MAD ran with D3 dispersion. The slab is Rh100, with its lowest 50 atoms held, in a cell of 1.57 nm² by 25 Å, with a dipole correction. Its k-mesh is 2×2 shifted for structures and 3×3 for energies, which are extrapolated from a Gaussian smearing of 0.2 eV. Each energy had a search for lower electronic states. rev-vdW-DF2's also tested for a magnet, and the other methods have spin only where it found one. In a bond or a structure the slab's atoms are marked (s) and the layer's (l), and z is from the slab's highest atom under the layer alone. Atoms count as bonded within 1.22 times the sum of their covalent radii plus 0.1 Å, and hollows of different stacking aren't told apart. Wavenumbers are with the slab held still, so by the reduced mass the stretch of a bond to one of its atoms is too low, by up to about half where that atom is much the lighter. The layer is held still too, so the stretch of a heavy atom's bond to one of its light atoms can be several times too low. The layer's copies are spectators, and whatever the equation names is added to them. Every structure has that same count, which stay whole on the slab but are arranged anew, and its energy is taken against the layer alone, as its own search arranged it, which needn't be the lowest way. What is added can squeeze the spectators into the rest of a small cell, which can cost more than on a wide face at this coverage. Only a metal atom that is added, bare or in a complex, may bond to spectators, and not if one of its ligands is their like. Any other bond to one counts as another species, and so as another step. Whether such a layer would form, or last at a process's temperature, isn't tested here. Each reactant and product is at its lowest found, in a cell of its own with the whole layer. But Rh(CH2CHCHCH2)(Cp)* was sought by landing the free molecule, so a lower form may lie behind a barrier. A path may pass through such a form, and the values still count from the given one.", "the_layer_alone_in_rev-vdW-DF2": {"copies_by_their_bonds": {"N to 3 Rh": 9}}, "search": "The learned potential PET-MAD began 18 scans and 40 guesses with the bonds half made, tried tops in 112 further arrangements of the spectators, and refined the lowest. DFT tried 3 of its lowest paths, and a lower one may exist. Moves between sites, of the spectators too, are taken to be faster than the step.", "known_errors": ["Against 15 barriers of small molecules on Ru, Rh, Ir and NiAl, derived from measurements (three are those of functionals that match molecular beams, one of them RPBE), the mean absolute error was 0.41 eV (46% of the mean size) in rev-vdW-DF2, 0.50 (55%) in r²SCAN+rVV10, 0.35 (39%) in optB88-vdW and 0.16 (18%) in RPBE. On average rev-vdW-DF2 put the 7 from the gas 0.56 eV (77%) too low, the 5 splittings on the surface 0.29 eV (31%) too low and the 3 recombinations 0.28 eV (22%) too high. In rev-vdW-DF2, 29 differences between them of over 0.2 eV (0.87 on average) were 58% off, and 86% had the right sign. So rev-vdW-DF2 missed our pass mark (0.2 eV and 25%, with differences under 50% off and 85% right in sign). RPBE met it. Trends between faces are barely tested. No measured case had a halogen, a precursor or a large ligand, or was on Mo or a silicide.", "In all 26 whole reactions that were checked against tabulated enthalpies (of metal halides, carbonyls and RuO₄), all four methods put the way from the gaseous precursor to the film too far uphill, by a mean 1.6 to 1.9 eV a molecule (47% to 57% of the mean size). Their spread doesn't show this error, and how it's shared among the steps is unknown.", "That check is of clean faces. Among spectators only two values were checked, water's binding among O on Ru and CO's barrier to burning among O on Rh (with 0.44 of a layer, against the measured 0.5), and the mean absolute error was 0.18 eV (20% of the mean size) in rev-vdW-DF2, 0.33 (37%) in r²SCAN+rVV10, 0.18 (21%) in optB88-vdW and 0.27 (30%) in RPBE. These are too few for a pass.", "A lower arrangement may exist. A fragment that is no step's reactant has seldom had such a start.", "Of 161 random states and tops on covered faces, a search twice as long from another seed found one lower by over 0.1 eV for 29 (18%), by 1.12 eV at most, and only a higher one for 25. It found one for 1 of the 2 that had none.", "In 14 random cases with no spin in the narrower cells, VASP's r²SCAN+rVV10 gave the saddles' heights over their two ends within 0.008 eV of this program's on average (1.0% of their mean size), and 0.04 eV at worst."], "outcome": "The top is a saddle that was converged on DFT's forces, with a negative curvature along its mode. DFT relaxations from its two sides gave the structures before and after it. Those could stop at 0.05 eV/Å, so either may be a shelf and no true minimum.", "top_above_the_reactants_eV": {"covered": {"rev-vdW-DF2": 1.24, "r²SCAN+rVV10": 1.23, "optB88-vdW": 1.38, "RPBE": 1.53, "range": "0.30 eV, 22% of their mean size (0.15 eV without RPBE)"}, "clean": {"rev-vdW-DF2": 0.65, "r²SCAN+rVV10": 0.6, "optB88-vdW": 0.76, "RPBE": 0.89}}, "top_above_the_free_molecule_eV": {"covered": {"rev-vdW-DF2": 0.21, "r²SCAN+rVV10": -0.24, "optB88-vdW": 0.33, "RPBE": 3.09, "range": "3.33 eV, 344% of their mean size (0.57 eV without RPBE)", "signs": "differ"}, "clean": {"rev-vdW-DF2": -2.18, "r²SCAN+rVV10": -2.69, "optB88-vdW": -2.04, "RPBE": 0.31}}, "rise_of_the_top_from_the_clean_face_eV": {"rev-vdW-DF2": 2.4, "r²SCAN+rVV10": 2.44, "optB88-vdW": 2.37, "RPBE": 2.77, "range": "0.40 eV, 16% of their mean size (0.07 eV without RPBE)", "signs": "agree"}, "entrance": "PET-MAD pressed the molecule through the layer onto the slab and lifted it off in several ways, and DFT relaxed only the highest point of the lowest one or two, with the height of its centre held and springs that keep its bonds from stretching far, which can raise it. A point whose layer then moved by over 0.8 Å is passed over, so the easiest way in may be lower. It lay 4.6 Å from the slab, and at -0.17 eV against the free molecule in rev-vdW-DF2. So no clear barrier over the gas was seen, but the potential may hide one further in.", "rates": {"about": "By transition-state theory, at kT/h over the highest in free energy of the top and the two sides, with no tunnelling, diffusion or count of equivalent paths. Where two fragments meet, a constant is per site, and is to be multiplied by both coverages. The adsorbate's atoms vibrate harmonically on a rigid slab, with imaginary modes and those under 50 cm⁻¹ raised to that, which understates the entropy of what is loosely bound. They leave out the layer's own vibrations and the entropy of its arrangements. The products apart have no energy here, so no rise to them is counted.", "°C": [200, 300, 400], "forward": {"rev-vdW-DF2_zero_point_change_to_the_top_eV": -0.17, "rev-vdW-DF2_prefactor_over_the_top_at_300_°C_per_s": "3.3e+12", "log10_rate_constant_per_s": {"rev-vdW-DF2": [1.0, 3.1, 4.5], "r²SCAN+rVV10": [1.2, 3.2, 4.7], "optB88-vdW": [-0.5, 1.9, 3.5], "RPBE": [-2.0, 0.6, 2.4], "range": [3.2, 2.6, 2.3], "range_without_RPBE": [1.7, 1.3, 1.2]}}, "from_the_gas": {"about": "Of an ideal gas that is trapped at every collision, and then either leaves or takes this step, on 15 sites a nm². It assumes a free way to where the path begins, which may be a ready hole in the layer, so the real chance may be orders of magnitude lower.", "collisions_per_site_and_s_at_10_Pa": [5400.0, 4900.0, 4500.0], "log10_chance_per_collision_if_the_way_in_is_free": {"rev-vdW-DF2": [-6.5, -6.3, -6.1], "r²SCAN+rVV10": [-1.6, -2.3, -2.7], "optB88-vdW": [-7.7, -7.3, -7.0], "RPBE": [-37.1, -31.6, -27.7], "range": [35.5, 29.3, 25.0], "range_without_RPBE": [6.1, 5.0, 4.3]}}}, "in_rev-vdW-DF2": {"apart": {"Rh(CH2CHCHCH2)(Cp)*": "Rh to 4 Rh; C to 1 Rh (×4)"}, "along_the_path": {"before": {"eV_against_the_top_on_the_structures_mesh": -1.29, "parting_C5–H6_Å": 1.09, "bonded": "Rh to 4 Rh; C to 1 Rh (×4)"}, "top": {"eV_against_the_top_on_the_structures_mesh": 0.0, "parting_C5–H6_Å": 1.85, "bonded": "Rh to 3 Rh; C to 1 Rh (×5); H to 1 Rh"}, "after": {"eV_against_the_top_on_the_structures_mesh": -0.01, "parting_C5–H6_Å": 2.08, "bonded": "Rh to 4 Rh; C to 1 Rh (×5); H to 2 Rh"}}, "at_the_top": {"bonds_to_the_slab_Å": {"Rh1–Rh(s)": [2.55, 2.59, 2.64], "C5–Rh(s)": [2.09], "H6–Rh(s)": [1.57], "C12–Rh(s)": [2.19], "C16–Rh(s)": [2.24], "C18–Rh(s)": [2.07], "C20–Rh(s)": [2.22]}, "own_bonds_Å": {"Rh1–C2": 2.2, "Rh1–C5": 2.05, "C2–C5": 1.43, "Rh1–C7": 2.15, "C5–C7": 1.46, "Rh1–C9": 2.26, "C7–C9": 1.42, "Rh1–C14": 2.09, "C12–C14": 1.49, "C14–C16": 1.49, "C16–C18": 1.49, "C12–C20": 1.44, "C18–C20": 1.48}, "bader_charge_e": -0.31, "bader_charges_e": {"Rh1": 0.36, "C2": -0.11, "C5": -0.18, "C7": -0.08, "C9": -0.12, "C12": -0.07, "C14": -0.08, "C16": -0.09, "C18": -0.08, "C20": -0.12}, "work_function_eV": {"the_layer_alone": 3.68, "with_it": 3.4}, "wavenumbers_cm-1": "322i 77 92 106 138 157 183 191 212 235 268 311 325 346 369 390 413 441 537 585 588 616 688 723 735 744 770 785 815 832 877 881 893 897 908 909 929 967 997 1017 1028 1065 1177 1189 1208 1225 1253 1298 1311 1345 1419 1448 1985 2914 2966 2976 2978 3023 3028 3050 3074 3078 3106", "to_the_nearest_spectators_Å": ["H6–N(l) 2.32", "H6–N(l) 2.42", "H3–N(l) 2.74"], "structure_Å": "Rh1 0.00 0.00 1.88; C2 1.99 -0.22 2.79; H3 2.61 -0.98 2.30; H4 1.92 -0.30 3.88; C5 1.76 1.03 2.14; H6 2.96 2.16 1.29; C7 0.70 1.84 2.75; H8 0.42 2.78 2.27; C9 -0.15 1.27 3.74; H10 -1.08 1.81 3.96; H11 0.22 0.62 4.52; C12 -0.23 -3.08 2.23; H13 0.72 -3.48 2.61; C14 -0.76 -1.77 2.69; H15 -0.65 -1.60 3.78; C16 -2.14 -1.71 2.14; H17 -2.87 -1.04 2.61; C18 -2.57 -3.12 1.85; H19 -3.49 -3.50 2.33; C20 -1.34 -3.93 1.90; H21 -1.35 -5.01 2.08; Rh(s) 1.02 -0.98 -0.24; Rh(s) -0.38 1.44 -0.24; Rh(s) -1.71 -0.93 0.09; Rh(s) 2.27 1.35 0.14; Rh(s) -0.29 -3.27 0.05; Rh(s) -2.97 -3.23 -0.18; N(l) 5.13 2.96 1.19; N(l) 2.32 4.49 1.13; N(l) 4.97 -0.20 1.15"}}, "notes": ["In RPBE the reactant lies above the free molecule at this structure, so barriers and rates from that state mean little there."], "doubts": ["Some of these results are doubtful; see the notes after them."], "notes_on_the_results": {"doubts": ["Rh(CH2CHCHCH2)(Cp)* has a ring that lies on the surface, and holds its Rh by only one carbon, so it's well on the way to splitting.", "In rev-vdW-DF2 2 of 6 starts of Rh(CH2CHCHCH2)(Cp)* didn't stay as they were. The lowest of those became Rh(CH2CHCHCH2)* + (Cp)*, 0.42 eV below the given state, which may be short-lived.", "Rh(CH2CHCHCH2)(Cp)* on the clean face has a ring that lies on the slab, and holds its Rh by only one carbon, so it's well on the way to splitting.", "In rev-vdW-DF2 2 of 5 starts of Rh(CH2CHCHCH2)(Cp)* on the clean face didn't stay as they were. The lowest of those became Rh(CH2CHCHCH2)* + (Cp)*, 0.44 eV below the given state, which may be short-lived."]}, "run_times": ["a search for a fragment's layers with the learned potential PET-MAD (162 atoms): 2,649 s on 16 vCPUs (AMD EPYC).", "anneals by molecular dynamics, and relaxations with a learned potential, and not DFT (118 atoms): 111 s on one shared H100.", "relaxations with a learned potential, and not DFT (118 atoms): 1 s on one shared H100.", "rev-vdW-DF2 relaxation of a slab in our DFT code, 4 runs (118 atoms): 83 to 121 s each on 16 vCPUs (AMD EPYC).", "rev-vdW-DF2 single point on a slab in our DFT code, with a search for lower electronic states, 4 runs (118 to 139 atoms): 56 to 3,479 s each on 16 vCPUs (AMD EPYC, Intel Xeon).", "a search for a fragment's poses with the learned potential PET-MAD (121 atoms): 1,165 s on 16 vCPUs (AMD EPYC).", "a search for a step's saddles with the learned potential PET-MAD, 2 runs (121 to 139 atoms): 2,481 to 2,911 s each on 16 vCPUs (Intel Xeon).", "a search for a fragment's poses among spectators with the learned potential PET-MAD (139 atoms): 1,633 s on 16 vCPUs (Intel Xeon).", "rev-vdW-DF2 search for a saddle and its ends in our DFT code, with the learned potential PET-MAD choosing the steps (139 atoms): 6,717 s on 16 vCPUs (Intel Xeon).", "r²SCAN+rVV10 single point on a slab in our DFT code, with a search for lower electronic states, 2 runs (118 to 139 atoms): 341 to 663 s each on 16 vCPUs (AMD EPYC, Intel Xeon).", "optB88-vdW single point on a slab in our DFT code, with a search for lower electronic states, 2 runs (118 to 139 atoms): 131 to 142 s each on 16 vCPUs (AMD EPYC).", "RPBE single point on a slab in our DFT code, with a search for lower electronic states, 2 runs (118 to 139 atoms): 106 to 135 s each on 16 vCPUs (AMD EPYC, Intel Xeon).", "rev-vdW-DF2 force constants of an adsorbate by finite differences in our DFT code, 4 runs (139 atoms): 1,015 to 2,299 s each on 16 vCPUs (AMD EPYC, Intel Xeon)."]}